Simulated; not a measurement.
{"formula": "Y3Au", "space_group": "Pnma", "property": "surface energy and work function", "of": {"face": "(0 1 0)", "termination": "Y, with YAu at 1.89 Å beneath it as cut"}, "method": {"name": "r²SCAN on a slab", "program": "dft", "known_error": "In our r²SCAN tests on four faces of Fe and Ni, work functions were 0.25 to 1.0 eV too low, and Fe's mean surface energy matched measurement; other magnets' are untested."}, "notes": ["The slab was started in the crystal's magnetic order, and no other was tried at the face.", "The surface stress is rough: in our test on one face of a metal, it went from 0.8 to 1.9 N/m with the mesh and the thickness.", "The cut breaks 29.8 Y–Y (3.61 to 3.75 Å) and 8.5 Y–Au (3.48 Å) bonds per nm², for the two new faces together.", "The slab is bare and stoichiometric. A learned potential (PET-OMat) chose its cut and starting positions, from which r²SCAN relaxed it. A reconstruction may have been missed, and no other thickness was tried.", "The values leave out spin–orbit coupling."], "caution": "The crystal's structure or ground state is in some doubt; see the notes after the results.", "values": {"surface_energy_J_per_m2": 1.08, "work_function_eV": 2.83, "tensile_surface_stress_averaged_over_directions_N_per_m": 0.2, "outer_atoms_move_out_from_slab_middle_A": {"Y": -0.22}}, "structure": {"cell": {"a": 7.11, "b": 9.91, "c": 6.605}, "sites": [["Y", "4c", 0.021, 0.25, 0.1313], ["Y", "8d", 0.1834, 0.0596, 0.6836], ["Au", "4c", 0.3946, 0.25, 0.9485]], "relaxed_in": "r²SCAN", "starting_structure": "a calculated one from the Alexandria database", "slab": {"atoms": 32, "thickness_A": 19.8, "surface_cell": {"a": 6.6, "b": 7.11, "gamma": 90.0}}}, "ground_state": {"method": "r²SCAN", "program": "dft", "energy_above_hull_meV_per_atom": 23, "magnetic_order": "ferromagnetic"}, "notes_on_the_results": {"notes": ["The remaining notes are on the crystal's structure and ground state.", "DFT often gives a metal weak moments that the real one lacks, so this one's may not be real."]}, "run_times": {"this_property": ["The learned potential PET-OMat, first guess at the structure, which DFT may not use (16 atoms): 8 s on 4 vCPUs (AMD EPYC).", "The learned potential PET-OMat, screening and relaxations of candidate slabs, 3 runs (at most 96 atoms): from 54 s (1 face) to 2.9 min (14 faces) on 16 vCPUs, summing to 5.1 min.", "r²SCAN relaxation in a fixed cell, 4 runs (32 atoms, spin-polarised, cell with vacuum): from 3.8 min to 5.9 min (both of those: 24 k-points, 6 steps) on 16 vCPUs, summing to 18 min.", "r²SCAN single point (32 atoms, 72 k-points, spin-polarised, cell with vacuum): 11 s on one H100 GPU.", "r²SCAN single point, 5 runs (spin-polarised): from 88 s (16 atoms, 540 k-points) to 6.8 min (32 atoms, 54 k-points, cell with vacuum) on 16 vCPUs, summing to 17 min.", "r²SCAN single point (16 atoms, 504 k-points, spin-polarised): 12 min on 4 vCPUs (Intel Xeon Platinum 8259CL).", "Together these used 12 vCPU-hours and 11 s of an H100.", "These runs were for 4 cuts of its faces together."]}}